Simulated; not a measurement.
{"material": "amorphous In₆Se₆₇S₂₇", "nominal_atomic_percent": {"In": 6.0, "S": 27.0, "Se": 67.0}, "how_its_cells_were_made": "A learned potential (a NEP) cooled 6 melts of about 100 atoms (starting temperature 1200 K) at 0.7 K/ps, under 0.3 GPa, and another, PET-MAD, annealed them. VASP, in r²SCAN+rVV10 without spin, then relaxed each glass's atoms and volume at 0 K. The melts were cooled under a load, which was chosen to bring six trial glasses near their measured densities. So fast a quench leaves more disorder than a real glass has, and the composition may really crystallise or unmix.", "cell": "Number 5 of 6. One cell's values scatter about the glass's.", "atoms_in_the_cell": {"In": 6, "S": 27, "Se": 67}, "structure": {"method": "A learned potential's quench, last relaxed in r²SCAN+rVV10 by our DFT code.", "cubic_cell_side_angstrom": 14.335, "positions_angstrom": {"In": [[5.83, 10.32, 5.58], [6.49, 14.0, 5.31], [5.35, 12.21, 2.43], [2.96, 12.06, 7.29], [2.03, 10.56, 4.2], [2.6, 14.23, 4.09]], "S": [[5.59, 0.63, 12.65], [8.76, 9.37, 1.19], [8.37, 0.82, 6.44], [13.66, 5.1, 0.99], [2.48, 4.99, 2.32], [4.1, 3.8, 1.93], [10.32, 8.45, 5.18], [9.67, 9.94, 10.47], [2.78, 12.17, 2.49], [11.23, 12.48, 6.78], [5.67, 4.07, 3.26], [7.94, 10.43, 11.67], [1.4, 9.94, 9.21], [2.61, 5.73, 9.37], [6.13, 4.77, 13.38], [11.67, 11.83, 12.02], [1.55, 0.63, 13.78], [12.53, 8.78, 8.39], [5.97, 4.7, 8.78], [10.55, 14.17, 14.19], [6.64, 5.87, 3.2], [1.56, 4.54, 4.12], [1.32, 13.03, 13.13], [5.43, 12.42, 6.98], [1.08, 1.9, 12.21], [9.46, 6.87, 6.08], [6.73, 8.44, 6.91]], "Se": [[13.83, 9.62, 3.85], [9.39, 13.15, 1.6], [0.17, 8.75, 7.54], [5.41, 9.45, 3.03], [3.16, 12.34, 12.11], [8.74, 0.3, 10.97], [9.24, 2.59, 1.73], [8.77, 2.66, 5.31], [13.92, 14.06, 2.09], [5.73, 8.27, 9.87], [11.02, 2.84, 0.29], [0.7, 5.45, 13.62], [4.76, 1.93, 11.06], [3.21, 9.57, 6.32], [0.95, 4.43, 9.91], [11.01, 5.22, 3.73], [13.88, 2.72, 6.5], [6.75, 11.83, 10.61], [12.49, 13.23, 3.86], [1.04, 12.63, 5.68], [3.46, 7.78, 0.53], [3.39, 8.22, 2.98], [13.96, 10.19, 1.47], [13.9, 7.29, 4.33], [4.69, 7.71, 12.04], [12.38, 13.96, 7.91], [13.11, 11.98, 10.44], [7.57, 7.71, 0.33], [4.32, 10.93, 13.58], [13.34, 2.61, 12.34], [11.81, 1.72, 6.85], [10.42, 2.05, 3.76], [11.08, 5.52, 9.23], [1.35, 7.7, 13.89], [6.57, 5.03, 6.67], [11.2, 5.44, 6.09], [3.88, 4.02, 8.52], [1.66, 6.4, 5.29], [4.85, 0.27, 9.31], [5.29, 6.9, 6.17], [2.83, 1.52, 6.4], [9.09, 10.06, 8.4], [9.23, 12.34, 7.76], [5.0, 1.78, 6.86], [10.19, 1.98, 10.23], [12.32, 1.12, 10.68], [4.57, 5.38, 11.94], [0.69, 1.44, 3.2], [12.51, 8.75, 0.33], [11.08, 11.9, 2.55], [5.11, 0.46, 3.27], [10.42, 9.79, 14.13], [2.63, 14.06, 9.06], [4.9, 10.35, 9.69], [7.5, 11.83, 4.08], [8.2, 5.84, 1.58], [12.38, 13.17, 13.76], [8.88, 6.39, 9.4], [8.06, 4.45, 12.34], [7.71, 1.12, 12.97], [0.16, 10.02, 10.94], [8.69, 6.66, 11.7], [12.42, 7.27, 10.04], [11.59, 5.19, 0.19], [11.12, 7.56, 3.24], [13.89, 4.56, 7.99], [6.22, 12.07, 0.01]]}}, "density": {"method": "The volume that VASP's r²SCAN+rVV10 gave after the learned potential's quench.", "known_error": "It was about 4% under the measured density in 32 chalcogenide glasses and films.", "g_per_cm3": 3.86}, "thermal_conductivity": {"method": "Calculated by the harmonic theory of Allen and Feldman, in r²SCAN+rVV10 without spin, by our plane-wave PAW DFT code. That relaxed the cell's atoms again at its volume, to 0.003 eV/Å, and found its force constants by perturbation theory, at 300 eV and Γ. They were interpolated to 4×4×4 wavevectors, with the long-ranged forces of the Born charges. A mode's diffusivity sums its couplings to the others by the heat flux, and we gave that sum's delta function a Gaussian's standard deviation of 0.39 meV, which is four spacings of the lower half of the modes. The modes have Bose–Einstein statistics, and the structure is frozen at every temperature. Anharmonicity, the long free paths of sound waves, any electrons' heat and a film's interfaces are left out.", "known_error": "It usually reads low, and it failed its check on changes. For about 35 chalcogenide glasses and films at room temperature, it gave a median of about 0.75 of the measured value, and 0.6 to 1.15 for eight in ten. Most bulk selenides read about 0.7, as did Ge₂Sb₂Te₅, the best-measured film, while one laboratory's films and two Te-rich glasses mostly read high. It followed the changes among bulk Ge–Ga–Se glasses, but among like tellurides it did worse than assuming none. Other temperatures are unchecked, and many such glasses soften or crystallise below 600 K.", "cautions": ["Some of these results are doubtful; see the notes after them."], "at_300_k_w_per_m_k": 0.135, "along_x_y_and_z_at_300_k_w_per_m_k": [0.14, 0.134, 0.133], "by_temperature_w_per_m_k": {"100 K": 0.127, "150 K": 0.132, "200 K": 0.134, "250 K": 0.135, "300 K": 0.135, "400 K": 0.136, "500 K": 0.136, "600 K": 0.136}, "notes_on_the_results": {"cautions": ["In this cell, some interpolated modes away from Γ are imaginary, and are left out."]}}, "dielectric_response": {"method": "Perturbation theory in r²SCAN+rVV10 by our DFT code, on one shifted k-point, with the ions' part from the harmonic modes at Γ. One soft mode can dominate that part in a cell.", "known_error": "These weren't checked against measurements, and defect levels in a quenched cell's gap can inflate them. In 99 chalcogenide cells the electronic constant was a median 6% above that of a method in VASP, and the static one 9%. In this cell, the program warned that the k-points may be too few for this response.", "electronic_dielectric_constant": 7.21, "static_dielectric_constant": 9.56, "mean_born_charges_e": {"In": 2.95, "S": -0.4, "Se": -0.1}}, "run_times": ["r²SCAN+rVV10 relaxation, perturbation theory with a field and Allen–Feldman sums in our DFT code (100 atoms): 1,050 s on 16 vCPUs (AMD EPYC)."]}